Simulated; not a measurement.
{"formula": "K2PbTh2Te6", "space_group": "C2/m", "property": "Bader charges", "method": {"name": "r²SCAN+rVV10, with Bader's analysis of the density", "program": "our DFT code", "known_error": "In our tests on over 100 crystals, our DFT code's and VASP's mean charges of an element differed by 0.01 e in the median, and by about 0.3 e at most, in perchlorates, where our DFT code's match a calculation with all the electrons."}, "notes": ["A Bader charge is not an oxidation state: in a salt it's usually smaller, and in an alloy it also counts how the atoms share the space.", "Our own script averages the atoms' charges, and gives any maximum of the density on a bond between two like atoms of a non-metal or metalloid to those atoms.", "The values leave out spin–orbit coupling.", "The remaining notes are on the crystal's structure and ground state.", "The gap in r²SCAN+rVV10 is typically 20 to 30% too narrow, by our tests.", "With spin–orbit coupling a gap in r²SCAN+rVV10 is usually too narrow, so it needn't be nearer the real one than the gap without."], "values": {"mean_charges_e": {"K": 0.8, "Pb": 0.8, "Th": 2.06, "Te": -1.09}, "mean_basin_volumes_Å3": {"K": 22.9, "Pb": 28.0, "Th": 24.1, "Te": 51.9}}, "structure": {"cell": {"a": 7.916, "b": 13.767, "c": 8.509, "beta": 107.34}, "sites": [["K", "4g", 0, 0.1609, 0], ["Pb", "2c", 0, 0, 0.5], ["Th", "4h", 0, 0.3334, 0.5], ["Te", "4i", 0.279, 0, 0.2813], ["Te", "8j", 0.2428, 0.1725, 0.7171]], "relaxed_in": "r²SCAN+rVV10", "starting_structure": "a calculated one from the Alexandria database"}, "ground_state": {"method": "r²SCAN+rVV10", "program": "our DFT code", "energy_above_hull_meV_per_atom": 11, "magnetic_order": "none"}, "notes_on_the_results": {"notes": ["The basins leave out 2% of the cell, where the density is under 0.001 electrons per bohr³."]}, "run_times": {"this_property": ["Our DFT code, r²SCAN+rVV10 single point with Bader charges (11 atoms, 100 k-points): 21 s on 16 vCPUs (Intel Xeon)."]}}